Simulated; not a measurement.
{"formula": "C12H16N2O6S2", "space_group": "P2_1/c", "property": "orbital make-up of the electronic states", "method": {"name": "r²SCAN+rVV10, with Löwdin's projections of the states", "program": "our DFT code", "known_error": "In our tests on 61 crystals, our DFT code and VASP agreed within 0.05 eV on a centre and 1 point on a share nine times in ten, but another choice of orbitals often changes a share by 10 to 60% of itself, and typically moves a centre by 0.1 eV, or by 0.3 for an early metal's d and 0.7 for a metal's p."}, "notes": ["Our DFT code projects the states on free atoms' orbitals, made orthogonal by Löwdin's method, and our own script averages over energy, so counts and shares are approximate.", "A shell's centre is the mean energy of the middle 80% of its filled states, over all its element's atoms, and its marks are the means around their 10% and 90% points. Its count includes its share of the bonds, so a formally empty shell has one too.", "Energies are from the valence-band top, and states are counted down to −12 eV. A shell may have gaps between its marks, so its centre is a mean and needn't be a level. Weight in a distant band can pull a mark far out, and the centre too.", "The shares of the highest filled and the lowest empty state are means over any states that are degenerate with them. Those within 0.3 eV can differ, since a flatter band nearby can outweigh that state.", "The rest of the states lies in shells that aren't named, such as most elements' outer s, or in no orbital, as between the atoms.", "The remaining notes are on the crystal's structure and ground state.", "In a crystal of molecules, the gap in r²SCAN+rVV10 was typically 35 to 45% narrower than by G₀W₀ in our tests."], "caution": "Some of these results are doubtful; see the notes after them.", "values": {"filled_shells": {"C 2p": {"electrons_per_atom": 2.9, "centre_eV": -4.75, "lower_mark_eV": -9.5, "upper_mark_eV": -1.0}, "H 1s": {"electrons_per_atom": 0.6, "centre_eV": -6.2, "lower_mark_eV": -10.1, "upper_mark_eV": -3.2}, "O 2p": {"electrons_per_atom": 4.9, "centre_eV": -3.26, "lower_mark_eV": -7.0, "upper_mark_eV": -1.1}, "N 2p": {"electrons_per_atom": 3.9, "centre_eV": -7.51, "lower_mark_eV": -9.6, "upper_mark_eV": -4.2}, "S 3p": {"electrons_per_atom": 1.5, "centre_eV": -6.85, "lower_mark_eV": -10.6, "upper_mark_eV": -4.6}}, "shares_within_0.3_eV_of_the_valence_band_top_percent": {"C 2p": 91, "O 2p": 8, "the rest": 1}, "shares_within_0.3_eV_of_the_conduction_band_bottom_percent": {"C 2p": 92, "O 2p": 3, "S 3p": 1, "the rest": 4}, "shares_of_the_highest_filled_state_percent": {"C 2p": 90, "O 2p": 9, "the rest": 1}, "shares_of_the_lowest_empty_state_percent": {"C 2p": 92, "O 2p": 3, "S 3p": 1, "the rest": 4}}, "structure": {"cell": {"a": 11.176, "b": 8.09, "c": 8.289, "beta": 98.52}, "sites": [["C", "4e", 0.0025, 0.1229, 0.2816], ["C", "4e", 0.0623, 0.012, 0.0334], ["C", "4e", 0.0914, 0.08, 0.192], ["C", "4e", 0.1201, 0.601, 0.2823], ["C", "4e", 0.1513, 0.5346, 0.4353], ["C", "4e", 0.4533, 0.5486, 0.0381], ["H", "4e", 0.0266, 0.1743, 0.4027], ["H", "4e", 0.1905, 0.6373, 0.2127], ["H", "4e", 0.1851, 0.0983, 0.2433], ["H", "4e", 0.4048, 0.0294, 0.6138], ["H", "4e", 0.3882, 0.607, 0.9444], ["H", "4e", 0.4262, 0.2458, 0.4191], ["H", "4e", 0.4388, 0.1365, 0.2512], ["H", "4e", 0.4488, 0.7639, 0.1701], ["O", "4e", 0.3241, 0.1733, 0.0363], ["O", "4e", 0.3326, 0.5959, 0.663], ["O", "4e", 0.3748, 0.5686, 0.3835], ["N", "4e", 0.486, 0.1814, 0.3575], ["S", "4e", 0.3073, -0.0058, 1.0073]], "relaxed_in": "r²SCAN+rVV10", "starting_structure": "a measured one from the Crystallography Open Database"}, "ground_state": {"method": "r²SCAN+rVV10", "program": "our DFT code", "energy_above_hull_meV_per_atom": 160, "magnetic_order": "none"}, "notes_on_the_results": {"notes": ["What a shell has below the lowest energy that is counted, as in the 2s bands of N, O and F, is left out, so its count can be short. That limit may run through a band here, so the marks and centres of H 1s and S 3p may depend on it."]}, "run_times": {"this_property": ["Our DFT code, r²SCAN+rVV10 single point with density of states (76 atoms, 3×3×3 k-mesh, 245-point k-mesh for the density of states): 3.4 min on 16 vCPUs (Intel Xeon)."]}}